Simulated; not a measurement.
{"formula": "CuMn(PO4)2", "space_group": "P1", "property": "magnetic ground state among collinear orders", "method": {"name": "r²SCAN+U (U = 1.7 eV on Mn)", "program": "dft", "known_error": "On oxides and halides with a U in our tests, it told rightly whether a magnet has a net moment or is an antiferromagnet in 158 of 184, missed measured ordered moments by 0.3 μB on average, and gave an order to 10 of 11 that really have none. Its competing phases and elements may have used any of our builds. Put on one zero, their energies agreed within 0.13 meV per atom in nine of ten, but about one magnetic run in fifty ended in another state."}, "notes": ["The moments are spins alone, and a site's is that within a sphere whose radius is about 0.4 of its atom's shortest bond.", "A label such as Cu2 counts that element's sites, in the structure's order.", "The polarisation is averaged over about 0.1 eV, and is negative since it favours the spin of the negative moments.", "r²SCAN binds monovalent Cu in oxides too weakly against divalent Cu and the metal, by about 0.1 eV for each Cu atom in our test against measurement. So it makes Cu₂O unstable against CuO and Cu, though the real one is stable.", "With a U, an order of the d orbitals can distort a crystal far more than it really does."], "caution": "Some of these results are doubtful; see the notes after them.", "values": {"magnetic_order": "ferrimagnetic", "kind_of_order_is_decided_in_this_method": false, "net_moment_μB_per_formula_unit": 0.0, "site_moments_μB": {"Cu2": 0.74, "Cu1": 1.08, "Cu3": 0.71, "Mn3": -3.21, "Mn2": 2.53, "Mn1": -2.57, "O24": 0.09, "O5": 0.09, "O20": 0.07, "O6": 0.07, "O10": 0.07, "O14": 0.05, "O23": 0.04, "O17": 0.03, "O12": 0.06, "O8": 0.05, "O19": 0.03, "O7": 0.13, "O3": 0.14, "O22": 0.13}, "spin_polarisation_at_fermi_level_percent": -100, "whole_band_gap_of_the_insulating_spin_eV": 1.79, "list_of_orders": [{"order": "the ground state's order (spins opposed in none of the Cu3–Mn2 pairs at 2.87 Å, all of the Cu2–Mn1 pairs at 2.88 Å, all of the Mn1–Mn2 pairs at 4.41 Å and all of the Cu3–Mn1 pairs at 4.85 Å)", "energy_meV_per_magnetic_atom": -8.4}, {"order": "spins opposed in all of the Cu3–Mn2 pairs at 2.87 Å, all of the Cu2–Mn1 pairs at 2.88 Å, none of the Mn1–Mn2 pairs at 4.41 Å and all of the Cu3–Mn1 pairs at 4.85 Å", "energy_meV_per_magnetic_atom": -5.2}, {"order": "spins opposed in all of the Cu3–Mn2 pairs at 2.87 Å, all of the Cu2–Mn1 pairs at 2.88 Å, all of the Mn1–Mn2 pairs at 4.41 Å and all of the Cu3–Mn1 pairs at 4.85 Å", "energy_meV_per_magnetic_atom": -4.2}, {"order": "parallel spins", "energy_meV_per_magnetic_atom": 0}]}, "structure": {"cell": {"a": 8.205, "b": 8.231, "c": 8.412, "alpha": 117.84, "beta": 92.12, "gamma": 118.52}, "sites": [["Cu", "1a", 0, 0, 0], ["Cu", "1a", 0.14, 0.716, 0.8534], ["Cu", "1a", 0.641, 0.7185, 0.3626], ["Mn", "1a", 0.276, 0.4275, 0.7086], ["Mn", "1a", 0.4973, 0.9983, 0.4966], ["Mn", "1a", 0.7742, 0.4213, 0.2014], ["P", "1a", 0.0977, 0.9279, 0.6056], ["P", "1a", 0.1848, 0.5061, 0.104], ["P", "1a", 0.3891, 0.2286, 0.3218], ["P", "1a", 0.5861, 0.9199, 0.8141], ["P", "1a", 0.6859, 0.4944, 0.881], ["P", "1a", 0.8853, 0.1957, 0.3852], ["O", "1a", 0.0248, 0.5335, 0.1636], ["O", "1a", 0.0513, 0.3823, 0.5815], ["O", "1a", 0.1054, 0.8987, 0.774], ["O", "1a", 0.136, 0.154, 0.674], ["O", "1a", 0.1655, 0.2959, 0.0563], ["O", "1a", 0.1919, 0.5334, 0.9305], ["O", "1a", 0.2238, 0.0342, 0.131], ["O", "1a", 0.2529, 0.901, 0.524], ["O", "1a", 0.3266, 0.3491, 0.4802], ["O", "1a", 0.3828, 0.7299, 0.7935], ["O", "1a", 0.3902, 0.6988, 0.2666], ["O", "1a", 0.4736, 0.121, 0.37], ["O", "1a", 0.5209, 0.5214, 0.8418], ["O", "1a", 0.5466, 0.4109, 0.2983], ["O", "1a", 0.5551, 0.8778, 0.6115], ["O", "1a", 0.6038, 0.1256, 0.965], ["O", "1a", 0.6472, 0.2715, 0.7273], ["O", "1a", 0.7022, 0.5291, 0.0786], ["O", "1a", 0.7257, 0.0269, 0.4246], ["O", "1a", 0.7543, 0.898, 0.8442], ["O", "1a", 0.8215, 0.3192, 0.3418], ["O", "1a", 0.8851, 0.6712, 0.8911], ["O", "1a", 0.8937, 0.7543, 0.4494], ["O", "1a", 0.9322, 0.0539, 0.2293]], "relaxed_in": "r²SCAN+U (U = 1.7 eV on Mn)", "starting_structure": "a calculated one from the Alexandria database"}, "ground_state": {"method": "r²SCAN+U", "program": "dft", "energy_above_hull_meV_per_atom": 66}, "notes_on_the_results": {"notes": ["By their coarse meshes of k-points, the list's energies can be several meV off.", "The crystal's relaxation began in space group R3 with 36 atoms in the primitive cell, and didn't keep that symmetry.", "Another structure of this formula, one from the Materials Project in space group P2_1/m, lies 19 meV per atom below the crystal.", "The magnetic order is undecided, since the lowest states are too close to rank with confidence. One of them has a net moment of 2.0 μB per formula unit, and the values are for another. Spins are opposed in all of the Cu2–Mn1 pairs at 2.88 Å and in all of the Cu3–Mn3 pairs at 2.93 Å.", "This is the lowest state found from 71 collinear starts. The list's distances and energies, per Cu or Mn atom, are from rougher runs with fewer k-points, on one structure close to the final one. With the two compared states relaxed and with the full k-points, this state lies 7.5 meV per Cu or Mn atom below parallel spins. The list leaves out further states, from −4.2 up.", "The starting structure's symmetry leaves electrons in a partly filled degenerate level, so strains that split it were tried too, and led to this state. Parallel spins weren't found with the same distortion, so the small difference between the two may hold more than a coupling of the spins.", "The electrons with a U may settle in several states, and this is the lowest that a search found in this cell. The orbitals with a U have less symmetry than the starting structure, and the atoms were free to follow.", "It is a half-metal, with its gap in the spin of the positive moments.", "The crystal comes out as a metal with its U, which suits insulators: a U favours moments, and an order of charges or orbitals that would open a gap can be missed."]}}